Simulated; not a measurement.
{"formula": "La2ZnPtO6", "space_group": "C2/m", "property": "relaxed structure and formation energy", "method": {"name": "r²SCAN", "program": "dft", "known_error": "On oxides and halides in our tests, it missed measured formation enthalpies by 0.07 eV per atom and volumes by 1% on average. Its competing phases and elements may have used any of our builds. Put on one zero, their energies agreed within 0.13 meV per atom in nine of ten, but about one magnetic run in fifty ended in another state."}, "notes": ["A learned potential took the relaxation's first steps, and DFT finished it. No distortion of lower symmetry was looked for, except any that an order of spins or orbitals brings, so the crystal may be unstable against one.", "The values with spin–orbit coupling rest on a further run, with no atom moved. All the others leave it out.", "The hull is built from a list of measured and predicted phases of these elements, in the same method. Most of those were relaxed by a learned potential and then loosely by DFT, which in a few left the potential's cell as it was.", "In our tests the cohesive energies of 22 transition metals missed by 0.4 eV per atom on average, and a compound carries its elements' errors in proportion.", "A label such as O1 counts that element's sites, in the structure's order.", "The formation energy is relative to double hcp La, hcp Zn, fcc Pt and O₂ molecules.", "The gap of an oxide of Zn, Cd, In or tetravalent Sn in r²SCAN is often half the real one."], "caution": "Some of these results are doubtful; see the notes after them.", "structure": {"cell": {"a": 9.776, "b": 5.549, "c": 5.687, "beta": 125.5}, "sites": [["La", "4i", 0.2498, 0, 0.7387], ["Zn", "2a", 0, 0, 0], ["Pt", "2d", 0, 0.5, 0.5], ["O", "4i", 0.2539, 0, 0.1613], ["O", "8j", 0.0546, 0.2518, 0.307]], "relaxed_in": "r²SCAN", "before_relaxation": {"source": "a calculated one from the Alexandria database", "space_group": "C2/m", "cell": {"a": 9.909, "b": 5.602, "c": 5.729, "beta": 125.21}, "sites": [["La", "4i", 0.2499, 0, 0.7352], ["Zn", "2a", 0, 0, 0], ["Pt", "2d", 0, 0.5, 0.5], ["O", "4i", 0.2554, 0, 0.1555], ["O", "8j", 0.0608, 0.2516, 0.3132]]}}, "values": {"formation_energy_eV_per_atom": -2.446, "energy_above_hull_meV_per_atom": 12, "cohesive_energy_eV_per_atom": 5.65, "band_gap_eV": 2.11, "gap_is_direct": true, "least_direct_gap_eV": 2.11, "density_g_per_cm3": 8.39, "volume_Å3_per_atom": 12.56, "magnetic_order": "none", "formation_energy_with_spin_orbit_eV_per_atom": -2.456, "band_gap_with_spin_orbit_eV": 2.13, "least_direct_gap_with_spin_orbit_eV": 2.13, "dimensions_of_bonding": 3, "is_polar": false, "nearest_neighbours_Å": {"Pt–O": 2.02, "Zn–O": 2.05, "La–O": 2.38}, "neighbours": {"La": "7 O (1 at 2.38, 4 at 2.49 and 2 at 2.84 Å) [4 more O at 3.16 to 3.17 Å]", "Zn": "6 O (4 at 2.05 and 2 at 2.09 Å) [ZnO₆ octahedron, angles 86 to 94°]", "Pt": "6 O (4 at 2.02 and 2 at 2.03 Å) [PtO₆ octahedron, angles 86 to 94°]", "O1": "1 Pt at 2.03 Å, 1 Zn at 2.09 Å (Pt–O–Zn 150°) and 3 La (1 at 2.38 and 2 at 2.84 Å)", "O2": "1 Pt at 2.02 Å, 1 Zn at 2.05 Å (Pt–O–Zn 155°) and 2 La at 2.49 Å"}, "shortest_distances_of_other_pairs_Å": {"La–Pt": 3.41, "La–Zn": 3.42, "La–La": 3.88, "Zn–Pt": 3.97}, "lowest_mixture_of_other_formulas": [{"formula": "La5Pt2O12", "space_group": "C2/m", "share_of_atoms": 0.633, "formation_energy_eV_per_atom": -2.721, "structure_is_from": "Alexandria"}, {"formula": "ZnO", "space_group": "P6_3mc", "share_of_atoms": 0.2, "formation_energy_eV_per_atom": -1.636, "structure_is_from": "the Materials Project"}, {"formula": "La2Pt2O5", "space_group": "P4_2/m", "share_of_atoms": 0.086, "formation_energy_eV_per_atom": -2.38, "structure_is_by_analogy": true}, {"formula": "La3Pt3O11", "space_group": "Pn-3", "share_of_atoms": 0.081, "formation_energy_eV_per_atom": -2.091, "structure_is_from": "the Materials Project"}], "energy_above_that_mixture_meV_per_atom": -22}, "notes_on_the_results": {"notes": ["Through its 7 O, La shares edges with 4 La, 3 Zn and 3 Pt, and corners with 2 La, 1 Zn and 1 Pt. Through its 6 O, Zn shares edges with 6 La, and corners with 2 La and 6 Pt. Through its 6 O, Pt shares edges with 6 La, and corners with 2 La and 6 Zn.", "The crystal lies 12 meV per atom above another structure of this formula, one built by analogy with a form of Pr₂ZnPtO₆, in space group P2_1/c. That structure has a formation energy of −2.459 eV per atom and 12.6 Å³ per atom, and is listed with 20 atoms in its primitive cell. On its own mesh of k-points, that structure's gap is 2.1 eV in r²SCAN.", "No moments survive from a start with parallel spins.", "The band gap is direct, at the zone-boundary point k = (1, 0, 0). Here k is in the reciprocal axes of the conventional cell."]}, "run_times": {"relaxation_and_ground_state": ["The learned potential PET-MAD, first guess at the structure, which DFT may not use (10 atoms): 15 s on 4 vCPUs (AMD EPYC).", "r²SCAN single point, 3 runs (10 atoms): from 9 s (48 k-points) to 25 s (300 k-points) on 4 vCPUs (Intel Xeon), summing to 55 s.", "r²SCAN relaxation (10 atoms, 4×4×4 k-mesh, 5 steps): 17 s on 4 vCPUs (Intel Xeon).", "r²SCAN single point with band energies, 2 runs (10 atoms, 4×4×4 k-mesh): 8 s (bands at 5 k-points) and 19 s (bands at 141 k-points) on 4 vCPUs (Intel Xeon).", "r²SCAN+SOC single point with band energies (10 atoms, 48 k-points, bands at 9 k-points): 35 s on 4 vCPUs (Intel Xeon).", "Together these used 9.9 vCPU-minutes."]}}